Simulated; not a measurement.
{"formula": "Ba2MoO5", "space_group": "Pna2_1", "property": "vacancy", "of": {"defect": "Ba vacancy", "site": ["Ba", "4a", 0.0228, 0.2123, 0.0045], "charge": 0}, "method": {"name": "r²SCAN supercell, relaxed in a fixed cell", "program": "dft", "known_error": "In 25 pure metals the vacancy's energy was 0.3 eV from the measured one on average and up to 1.1 eV off, and five vacancies other than O's in compounds with a gap were 0.2 to 1.1 eV too low; no alloy or metallic compound was checked, and of magnetic compounds only two oxides, whose O vacancies were 0.3 and 0.9 eV too high."}, "notes": ["It is in a supercell of 128 atoms that repeats every 13.6 Å.", "In the compound the chemical potential of Ba is at most its element's, and wherever it is lower, the vacancy costs less by as much.", "Only the neutral defect was calculated, though in a crystal with a gap a charged one may cost less.", "An element's sites are numbered in the order in which the structure lists them.", "The remaining notes are on the crystal's structure and ground state.", "In a wide-gap oxide of Ti, V, Nb, Ta, Mo or W, the gap in r²SCAN is typically 0 to 15% below the measured edge of absorption, by our tests."], "caution": "Some of these results are doubtful; see the notes after them.", "structure": {"cell": {"a": 7.474, "b": 11.373, "c": 5.825}, "sites": [["Ba", "4a", 0.0228, 0.2123, 0.0045], ["Ba", "4a", 0.1898, 0.4158, 0.5], ["Mo", "4a", 0.1894, 0.0692, 0.5054], ["O", "4a", 0.0138, 0.0029, 0.7158], ["O", "4a", 0.0354, 0.1958, 0.4754], ["O", "4a", 0.1638, 0.6192, 0.2282], ["O", "4a", 0.182, 0.6138, 0.7467], ["O", "4a", 0.2249, 0.4101, 0.9716]], "relaxed_in": "r²SCAN", "starting_structure": "a guess, made by putting other elements into another crystal's structure, and relaxing or resizing it with learned potentials"}, "values": {"formation_energy_with_its_atom_put_in_its_element_eV": 8.08, "element_as": "bcc Ba (space group Im-3m)", "change_of_net_moment_muB": 0.0}, "ground_state": {"method": "r²SCAN", "program": "dft", "energy_above_hull_meV_per_atom": 0, "magnetic_order": "none"}, "notes_on_the_results": {"notes": ["Those differ slightly, which adds to the error of any difference between the runs, and can by itself fail a check.", "Of the sites that DFT relaxed, the cheapest is Ba1. With no atom moved, it would take 10.24 eV in a run without spin, and perhaps far less with spin.", "Relaxing moves the nearest atoms: 10 O by between 0.74 Å inwards and 0.31 Å outwards. That counts only the distance from the site, and the whole move is up to 1.20 Å. The distances that shorten by 0.4 Å or more, to under 3.6 Å, are 1 O–O from 2.74 to 1.47 Å, 1 Mo–O from 4.40 to 3.34 Å and 1 O–O from 3.93 to 2.88 Å.", "The crystal's gap in r²SCAN is 3.15 eV, and the vacancy leaves no level deep in it, and no free electrons or holes. Its empty levels lie down to about 0.2 eV under the conduction band.", "A learned potential (PET-OMat) gave DFT its first guesses, and found no other low minimum by pushing the atoms around this vacancy. Eight further starting structures for DFT had a new bond between two of the vacancy's anions. One of those gave the lowest form. Also relaxed: Ba1 from a starting structure with bonded anions, 0.13 eV higher (its largest move is O's 1.97 Å and its shortest new contact is O–O at 1.45 Å); Ba1 from a starting structure with bonded anions, 0.25 eV higher (its largest move is O's 1.29 Å and its shortest new contact is O–O at 1.48 Å); Ba1 from its first guess, 0.43 eV higher (its largest move is O's 0.37 Å); Ba2 from a starting structure with bonded anions, 0.49 eV higher; Ba2 from a starting structure with bonded anions, 0.58 eV higher; Ba2 from a starting structure with bonded anions, 0.66 eV higher; Ba2 from its first guess, 0.69 eV higher; Ba2 from a starting structure with bonded anions, 0.85 eV higher."]}, "run_times": {"this_property": ["The learned potential PET-OMat, relaxations of a supercell with a vacancy (127 atoms, 2 defect positions): 6.2 min on 16 vCPUs (AMD EPYC).", "r²SCAN relaxation in a fixed cell, 17 runs (4 k-points): from 79 s (127 atoms, 6 steps) to 7.7 min (127 atoms, spin-polarised, 17 steps) on 16 vCPUs, summing to 59 min.", "r²SCAN single point, 33 runs (127 atoms): from 39 s to 4.3 min (both of those: 4 k-points, spin-polarised) on 16 vCPUs, summing to 57 min.", "r²SCAN single point, 2 runs (32 atoms): 19 s (16 k-points) and 28 s (32 k-points) on 4 vCPUs (Intel Xeon).", "r²SCAN single point, 2 runs (127 atoms, 4 k-points, spin-polarised): 7.8 to 8.2 min each on 16 vCPUs (Intel Xeon).", "Together these used 37 vCPU-hours.", "Its runs, timed or not, include those on the perfect crystal, but not any shared ones behind its element's energy."]}}